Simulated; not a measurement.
{"formula": "ZrIn3", "space_group": "I4/mmm", "property": "relaxed structure and formation energy", "method": {"name": "r²SCAN", "program": "our DFT code", "known_error": "On alloys and other crystals with few anions or none in our tests, it missed measured formation enthalpies by 0.05 eV per atom and volumes by 1.5% on average."}, "notes": ["A learned potential took the relaxation's first steps, and DFT finished it. No distortion of lower symmetry was looked for, except any that an order of spins or orbitals brings, so the crystal may be unstable against one.", "The hull is built from a list of measured and predicted phases of these elements, in the same method. Most of those were relaxed by a learned potential and then loosely by DFT, which in a few left the potential's cell as it was.", "In our tests the cohesive energies of 22 transition metals missed by 0.4 eV per atom on average, and a compound carries its elements' errors in proportion.", "The states at the Fermi level are averaged over about 0.1 eV.", "A label such as In1 counts that element's sites, in the structure's order.", "The formation energy is relative to ω-Zr (lower in r²SCAN than its usual form) and tetragonal In.", "The relaxed crystal is itself among the listed phases, one from the Materials Project."], "values": {"formation_energy_eV_per_atom": -0.335, "energy_above_hull_meV_per_atom": 0, "cohesive_energy_eV_per_atom": 3.56, "band_gap_eV": 0.0, "states_at_fermi_level_per_eV_per_atom": 0.32, "unenhanced_sommerfeld_coefficient_mJ_per_K2_per_mol_of_atoms": 0.76, "density_g_per_cm3": 8.08, "volume_Å3_per_atom": 22.38, "magnetic_order": "none", "dimensions_of_bonding": 3, "is_polar": false, "nearest_neighbours_Å": {"In–In": 3.01, "Zr–In": 3.01}, "neighbours": {"Zr": "12 In (4 at 3.01 and 8 at 3.26 Å) [cuboctahedron]", "In1": "4 Zr at 3.01 Å and 8 In at 3.26 Å [cuboctahedron]", "In2": "8 In (4 at 3.01 and 4 at 3.26 Å) and 4 Zr at 3.26 Å [cuboctahedron]"}, "lowest_mixture_of_other_formulas": [{"formula": "Zr2In5", "space_group": "P4/mbm", "share_of_atoms": 0.656, "formation_energy_eV_per_atom": -0.363, "structure_is_by_analogy": true}, {"formula": "Zr2In9", "space_group": "P-3m1", "share_of_atoms": 0.344, "formation_energy_eV_per_atom": -0.237, "structure_is_by_analogy": true}], "energy_above_that_mixture_meV_per_atom": -15}, "structure": {"cell": {"a": 4.255, "c": 9.888}, "sites": [["Zr", "2a", 0, 0, 0], ["In", "2b", 0, 0, 0.5], ["In", "4d", 0, 0.5, 0.25]], "relaxed_in": "r²SCAN", "before_relaxation": {"source": "a calculated one from the Materials Project", "space_group": "I4/mmm", "cell": {"a": 4.263, "c": 9.87}, "sites": [["Zr", "2a", 0, 0, 0], ["In", "2b", 0, 0, 0.5], ["In", "4d", 0, 0.5, 0.25]]}}, "notes_on_the_results": {"notes": ["Only estimates put some other structures of this formula higher, so one may still be lower. They rest partly on a stored DFT result in ABINIT's r²SCAN, shifted by a fit to the scale of our DFT code's r²SCAN, and partly on a structure that a learned potential relaxed, and DFT didn't. Of those with another symmetry than this one, the nearest is in space group Pm-3m, and is estimated to lie about 40 meV per atom higher.", "No lower state came from starting with parallel or opposed spins."]}, "run_times": {"relaxation_and_ground_state": ["Our DFT code, r²SCAN single point, 9 runs: from 2 s (4 atoms, 400 k-points, light settings) to 38 s (8 atoms, 216 k-points, spin-polarised, light settings) on 4 vCPUs, summing to 91 s.", "Our DFT code, r²SCAN single point (8 atoms, 256 k-points, spin-polarised, light settings): 24 s on 16 vCPUs (AMD EPYC).", "Our DFT code, r²SCAN relaxation, 2 runs (4 atoms): 48 s (432 k-points, 5 steps) and 68 s (3,087 k-points, 4 steps) on 4 vCPUs.", "Our DFT code, r²SCAN single point with band energies (4 atoms, 512 k-points, bands at 210 k-points): 7 s on 4 vCPUs (Intel Xeon 6975P-C).", "Together these used 21 vCPU-minutes."]}}